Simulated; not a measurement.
{"formula": "CaRh2Ga2", "space_group": "P4/nmm", "property": "optical response and colour of a metal", "method": {"name": "r²SCAN", "program": "dft", "known_error": "In our tests on 21 metals, its reflectance near 633 nm missed the measured one by 4 percentage points in the median, but by 19 to 28 in copper, TiN and AuAl₂, and in an earlier test by 38 in VN."}, "notes": ["The spectrum is that of independent particles, without local fields or spin–orbit coupling. The free electrons' damping isn't calculated, but taken as 0.1 eV. The transitions between bands are smeared by 0.1 eV, and their lifetimes, which would smooth peaks and dips, are left out.", "A reflectance is a flat surface's at normal incidence, and the colour is that of its mirror reflection in daylight. They and ε are means over polarisations. The film is free-standing and has that mean ε, and the sunlight is AM1.5G. The sphere is far smaller than the wavelength, and a value for a range is a mean over photon energy.", "The lowest plasmon is taken as the first energy at which ε₁ rises through zero with an ε₂ under 2, or under 5 if that zero is sharp. The strongest peak of energy loss can lie far higher. Over 8 eV ε₁ often grazes zero, so the plasmon can be many eV wide, and another zero could have counted. Its energy hasn't been tested against measurement."], "caution": "The crystal's structure or ground state is in some doubt; see the notes after the results.", "values": {"unscreened_plasma_energy_of_free_electrons_eV": 3.81, "least_unscreened_plasma_energy_over_polarisations_eV": 2.83, "polarisation_of_plasmon_and_onset": "across c", "lowest_plasmon_eV": 13.2, "interband_onset_eV": null, "reflectance_percent": {"450 nm": 57, "550 nm": 59, "633 nm": 63, "650 nm": 63}, "permittivity_at_633_nm": {"ε1": -8.9, "ε2": 18}, "interband_ε2": {"0.5 eV": 84, "0.75 eV": 59, "1 eV": 36, "1.25 eV": 30, "1.5 eV": 26, "2 eV": 17, "3 eV": 8.4, "5 eV": 4.1}, "plasmonic_quality_−ε1/ε2_at_633_nm": 0.49, "colour_CIELAB": {"L*": 82, "a*": 2, "b*": 3, "C*": 4}, "sunlight_absorbed_by_an_opaque_piece_percent": 36, "daylight_through_a_10_nm_film_percent": 28, "width_of_hyperbolic_range_eV": 0.0, "absorption_of_a_small_sphere_in_water_um2_per_um3": {"400 to 700 nm": 22, "700 to 1350 nm": 5.0}, "mean_interband_ε2_from_800_to_2500_nm": 45}, "structure": {"origin_choice": 2, "cell": {"a": 4.291, "c": 9.801}, "sites": [["Ca", "2c", 0.25, 0.25, 0.2373], ["Rh", "2a", 0.75, 0.25, 0], ["Rh", "2c", 0.25, 0.25, 0.6255], ["Ga", "2b", 0.75, 0.25, 0.5], ["Ga", "2c", 0.25, 0.25, 0.8767]], "relaxed_in": "r²SCAN", "starting_structure": "a calculated one from the Open Quantum Materials Database"}, "ground_state": {"method": "r²SCAN", "program": "dft", "energy_above_hull_meV_per_atom": 14, "magnetic_order": "none"}, "notes_on_the_results": {"notes": ["The free electrons' plasma energy is 3.81 eV (4.2 across c and 2.8 along c). The plasmon is given for light polarised across c, where the crystal conducts best. That polarisation's ε₁ first rises through zero at 5.17 eV, but with an ε₂ of 3.3 that is too damped to count as a plasmon. With such a loss a zero counts only if its width is under a fifth of its energy, and this one's width is 1.73 eV. The lowest zero that is sharp, or has little loss, is the plasmon at 13.20 eV.", "For light polarised across c, the ε₂ of the transitions between bands is already over 1 at 0.3 eV, the lowest energy that is looked at, so no onset is given. A clear window, in which it stays under 1 just above the plasmon, is looked for only where the plasmon lies under 5 eV.", "At 633 nm, depending on the polarisation, it reflects 61% across c and 67% along c, a contrast of 6 points.", "Between 0.5 and 5 eV, a small sphere of it in water absorbs with its most prominent peak at 4.96 eV, where its cross-section for each volume is 88 μm² per μm³ and ε is −0.85 + 3.7i for the polarisation that absorbs most. The sphere's plasmon needs ε₁ near −3.5 and a small ε₂.", "From 5.94 eV to 6.75 eV, ε₁ is negative for one polarisation and positive for another, and that is the widest of several such stretches. But to count as hyperbolic it has to be larger in size than ε₂ in both, and no such range is 0.05 eV wide. Within that stretch it comes nearest at 6.16 eV, where ε is 1.6 + 4.4i across c and −0.57 + 4.3i along c.", "The remaining notes are on the crystal's structure and ground state.", "The crystal lies 14 meV per atom above another structure of this formula, one from OQMD in space group I4/mmm."]}, "run_times": {"this_property": ["r²SCAN single point with independent-particle optics (10 atoms, 294 k-points, 147-point k-mesh for the optics, 156 bands, k·p interpolation between the k-points): 84 s on 4 vCPUs (AMD EPYC)."]}}